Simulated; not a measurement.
{"formula": "HfZr2Pt4Sb4", "space_group": "I-42m", "property": "Seebeck coefficient against doping and temperature", "of": {"carriers": "holes"}, "method": {"name": "Boltzmann equation at a constant relaxation time, on HSE06's bands with spin–orbit coupling, as our own script fitted them to its levels and r²SCAN's", "program": "The DFT code and BoltzTraP2 26.3.1", "known_error": "In our tests on 16 doped crystals with gaps under 1 eV in r²SCAN, it missed 66 measured coefficients by 20 μV/K in the median, and nine in ten by under 70."}, "notes": ["BoltzTraP2 interpolated the bands from 167 k-points that symmetry leaves distinct, and misses further points near the edges by about 2 meV.", "In an intermetallic compound of a transition metal, HSE06 can make the gap far too wide.", "Each mass is that of one parabolic band with as many holes and the same conductivity or Seebeck coefficient.", "The values without an axis are for grains of all orientations side by side.", "While one sign of carrier conducts, the coefficient depends on how the relaxation time changes with energy, and not on its length. The second set of values has scattering in proportion to the density of states, which in doped crystals missed measurements by more, nearly always falling short, and sometimes had the wrong sign.", "Doping only moves the Fermi level in the static crystal's bands, which is crude at 10²¹ per cm³. Phonon drag and polarons are left out, and whether the crystal can be so doped or so heated isn't calculated.", "The remaining notes are on the crystal's structure and ground state.", "With spin–orbit coupling a gap in r²SCAN is usually too narrow, so it needn't be nearer the real one than the gap without."], "caution": "Some of these results are doubtful; see the notes after them.", "structure": {"cell": {"a": 6.37, "c": 12.532}, "sites": [["Hf", "2a", 0, 0, 0], ["Zr", "4d", 0, 0.5, 0.25], ["Pt", "8i", 0.2342, 0.2342, 0.1298], ["Sb", "4c", 0, 0.5, 0], ["Sb", "4e", 0, 0, 0.2661]], "relaxed_in": "r²SCAN", "starting_structure": "a calculated one from the Open Quantum Materials Database"}, "values": {"net_doping_per_cm3": [1e+18, 1e+19, 1e+20, 1e+21], "seebeck_coefficient_microvolt_per_K": {"300 K": [512, 319, 154, 55], "600 K": [638, 441, 253, 100], "900 K": [690, 503, 309, 134]}, "seebeck_coefficient_with_scattering_by_density_of_states_microvolt_per_K": {"300 K": [421, 233, 84, 20], "600 K": [538, 342, 161, 38], "900 K": [553, 409, 219, 64]}, "seebeck_coefficient_by_axis_microvolt_per_K": {"a": {"300 K": [517, 324, 159, 54], "600 K": [642, 445, 257, 97], "900 K": [690, 504, 309, 129]}, "c": {"300 K": [501, 308, 144, 58], "600 K": [626, 429, 244, 109], "900 K": [691, 503, 311, 147]}}, "conductivity_over_relaxation_time_1e18_per_ohm_m_s": {"300 K": [0.039, 0.38, 3.8, 34], "600 K": [0.036, 0.36, 3.6, 30], "900 K": [0.032, 0.32, 3.1, 26]}, "conductivity_over_relaxation_time_by_axis_1e18_per_ohm_m_s": {"a": {"300 K": [0.04, 0.4, 4.0, 39], "600 K": [0.039, 0.39, 3.9, 34], "900 K": [0.035, 0.35, 3.4, 29]}, "c": {"300 K": [0.036, 0.35, 3.3, 24], "600 K": [0.03, 0.3, 2.9, 23], "900 K": [0.026, 0.26, 2.5, 21]}}, "undoped_seebeck_coefficient_microvolt_per_K": {"600 K": -274, "900 K": -152}, "undoped_seebeck_coefficient_with_scattering_by_density_of_states_microvolt_per_K": {"600 K": -831, "900 K": -544}, "undoped_seebeck_coefficient_by_axis_microvolt_per_K": {"a": {"600 K": -340, "900 K": -164}, "c": {"600 K": -20, "900 K": -112}}, "undoped_conductivity_over_relaxation_time_1e18_per_ohm_m_s": {"600 K": 6.3e-05, "900 K": 0.0053}, "undoped_conductivity_over_relaxation_time_by_axis_1e18_per_ohm_m_s": {"a": {"600 K": 7.5e-05, "900 K": 0.006}, "c": {"600 K": 4e-05, "900 K": 0.0038}}, "undoped_carriers_of_each_sign_per_cm3": {"600 K": 620000000000000.0, "900 K": 6.3e+16}, "fermi_level_below_the_valence_band_top_eV": {"300 K": [-0.08, -0.02, 0.07, 0.23], "600 K": [-0.23, -0.11, 0.02, 0.21], "900 K": [-0.41, -0.24, -0.05, 0.18]}, "conductivity_mass_in_electron_masses": {"300 K": [0.73, 0.73, 0.74, 0.83], "600 K": [0.78, 0.78, 0.79, 0.93], "900 K": [0.89, 0.89, 0.91, 1.1]}, "seebeck_mass_in_electron_masses": {"300 K": [1.2, 1.2, 1.4, 1.8], "600 K": [1.5, 1.5, 1.6, 1.8], "900 K": [1.7, 1.7, 1.7, 1.7]}, "highest_power_factor_over_relaxation_time_1e10_W_per_m_K2_s": {"300 K": 13, "600 K": 34, "900 K": 49}, "doping_at_that_power_factor_per_cm3": {"300 K": 5e+20, "600 K": 5e+20, "900 K": 7e+20}, "seebeck_coefficient_at_that_power_factor_microvolt_per_K": {"300 K": 88, "600 K": 137, "900 K": 164}, "with_a_coefficient_of_at_least_100_microvolt_per_K": {"highest_power_factor_over_relaxation_time_1e10_W_per_m_K2_s": {"300 K": 13}, "doping_at_that_power_factor_per_cm3": {"300 K": 3e+20}, "seebeck_coefficient_at_that_power_factor_microvolt_per_K": {"300 K": 100}}, "gap_of_these_bands_eV": 1.15}, "ground_state": {"method": "r²SCAN", "program": "dft", "energy_above_hull_meV_per_atom": 0, "magnetic_order": "none"}, "notes_on_the_results": {"notes": ["The bands are r²SCAN's, corrected by a fit to HSE06's own levels at 47 k-points. Near the edges the fit misses a point that is left out of it by about 3 meV, on average.", "The bands have a gap of 1.15 eV, against a gap of 0.93 eV in r²SCAN with spin–orbit coupling.", "Within 0.3 eV of their top, the valence bands have maxima at Γ (one valley), at Γ (one valley, 0.04 eV lower) and at the zone-boundary point k = (0.5, 0.5, 0) (2 valleys, 0.13 eV lower). Here k is in the reciprocal axes of the conventional cell. Valleys with a barrier of under 15 meV between them count as one.", "The undoped crystal's own electrons and holes change the coefficient by 10 μV/K or more up to 10¹⁸ per cm³ at 900 K, and the second set's often at heavier doping and lower temperature too. Those values hang on the gap, and on giving electrons and holes the same relaxation time.", "The undoped values hang on the gap, and the coefficient above all on the assumption that electrons and holes have the same relaxation time. At 600 and 900 K they hold only for a perfect crystal, since a real one's defects can outnumber so few carriers. At 600 K the coefficient can be tens of μV/K off, since the sums count no state over 18 kT from the Fermi level. At 300 K the gap is too wide for the sums to give them.", "The highest power factor is sought among the dopings of 10¹⁷ to 10²¹ per cm³ that give the coefficient the carriers' own sign, and leave the Fermi level within 0.5 eV of the gap. At 300 K its coefficient is under 100 μV/K in size, so the carriers' own conduction of heat would leave a poor thermoelectric.", "The remaining notes are on the crystal's structure and ground state.", "Without spin–orbit coupling, a narrow gap in r²SCAN of a compound of Sb, Te, Hg or Tl can be too wide as well as too narrow."]}, "run_times": {"this_property": ["r²SCAN+SOC single point with band energies, 4 runs (11 atoms, 36 k-points): from 16 s (bands at 20 k-points) to 54 s (bands at 53 k-points) on 16 vCPUs, summing to 2.9 min.", "r²SCAN+SOC single point with band energies (11 atoms, 36 k-points, bands at 5 k-points): 60 s on 4 vCPUs (Intel Xeon).", "Gaussian-process model of a hybrid's correction to the bands, 4 runs: 1 to 2 s each on 4 vCPUs (AMD EPYC), summing to 7 s.", "HSE06+SOC single point with band energies, 4 runs (11 atoms, 16 k-points, light settings): from 2.0 min (bands at 9 k-points) to 2.7 min (bands at 12 k-points) on 32 vCPUs (Intel Xeon), summing to 9.0 min.", "BoltzTraP2, band interpolation and Boltzmann transport (11 atoms, 22 bands, 167 irreducible k-points): 6 s on 4 vCPUs (AMD EPYC).", "BoltzTraP2, band interpolation and search for valleys (11 atoms, 22 bands, 167 irreducible k-points): 3 s on 4 vCPUs (AMD EPYC).", "Together these used 5.6 vCPU-hours."]}}